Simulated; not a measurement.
{"formula": "NaV2O5", "space_group": "Pmmn", "property": "relaxed structure and ground state", "method": {"name": "PBEsol", "program": "dft", "in_general": "The crystal is relaxed with density functional theory in a plane-wave PAW code, using PBEsol, a GGA functional, with spin. DFT starts from a learned potential's guess (PET-MAD or PET-OMat) where that lies near the starting structure, and from the starting structure too where the guess goes far. A few collinear magnetic orders are tried wherever a moment survives, and the relaxation keeps the starting symmetry unless such an order lowers it. All this is at 0 K, for perfectly ordered crystals, without zero-point energy, spin–orbit coupling, a Hubbard U or long-range dispersion forces."}, "values": {"volume_Å3_per_atom": 12.19, "density_g_per_cm3": 3.49, "formation_energy_eV_per_atom": -2.39, "band_gap_eV": 0.66, "least_direct_gap_eV": 0.67, "magnetic_order": "antiferromagnetic", "net_spin_moment_μB_per_formula_unit": 0.0, "largest_atomic_spin_moment_μB": 0.28}, "structure": {"origin_choice": 2, "cell": {"a": 3.576, "b": 11.233, "c": 4.857}, "sites": [["Na", "2a", 0.25, 0.25, 0.1344], ["V", "4e", 0.25, 0.5989, 0.3946], ["O", "2b", 0.25, 0.75, 0.5209], ["O", "4e", 0.25, 0.0727, 0.4881], ["O", "4e", 0.25, 0.617, 0.0655]], "relaxed_in": "PBEsol", "starting_structure": "a measured one from the Crystallography Open Database", "before_relaxation": {"space_group": "Pmmn", "origin_choice": 2, "cell": {"a": 3.61, "b": 11.311, "c": 4.8}, "sites": [["Na", "2a", 0.25, 0.25, 0.1408], ["V", "4e", 0.25, 0.5979, 0.3922], ["O", "2b", 0.25, 0.75, 0.5195], ["O", "4e", 0.25, 0.073, 0.4877], ["O", "4e", 0.25, 0.6145, 0.058]]}}, "measured": ["Measured at 295 K: a = 3.610 Å, b = 11.311 Å and c = 4.800 Å (Meetsma et al., Acta Crystallographica C, 1998; COD 2007864). The relaxed volume is 0.5% smaller. In the measured cell, the relaxed fractional coordinates put every atom within 0.05 Å of its measured place."], "notes_on_the_results": {"notes": ["Relaxed NaV₂O₅: space group Pmmn, 16 atoms in the primitive cell, 12.19 Å³ per atom, 3.49 g/cm³", "Neighbours: Na has 8 O (2 at 2.45, 4 at 2.52 and 2 at 2.63 Å). V has 5 O at 1.61 to 1.98 Å [VO₅ square pyramid]. O1 has 2 V at 1.80 Å (140° apart) and 2 Na at 2.45 Å. O2 has 3 V (2 at 1.90 and 1 at 1.98 Å) and 1 Na at 2.63 Å. O3 has 1 V at 1.61 Å and 2 Na at 2.52 Å. The shortest V–V distance is 3.03 Å, Na–V 3.36 Å and Na–Na 3.58 Å.", "Formation energy: −2.390 eV per atom, from bcc Na (space group Im-3m), bcc V (space group Im-3m) and O₂ molecules.", "Magnetism: antiferromagnetic, with no net moment. Spins are opposed in half of the V–V pairs at 3.03 Å and in none at 3.39 Å. The pairs that O bridges at over 140° are V–O–V at 3.39 Å (140°), all parallel; and V–O–V at 3.58 Å (141°), all opposed. The moments within atomic spheres, whose radii are about 0.4 of each atom's shortest bond and so grow with it, are V ±0.28, O1 ±0.04, O3 ±0.03 μB.", "This is the lowest state found from 14 collinear starts. On the structure relaxed from parallel spins, rougher runs with fewer k-points give the states these energies in meV per V, by the share of V–V pairs that are opposed: this order (half at 3.04 Å, all at 3.58 Å, half at 4.80 Å and all at 4.87 Å), −24; half at 3.04 Å, all at 3.58 Å, half at 4.80 Å and none at 4.87 Å, −24; parallel, 0; none at 3.04 Å, none at 3.58 Å, all at 4.80 Å and all at 4.87 Å, +0.1; all at 3.04 Å, none at 3.58 Å, all at 4.80 Å and none at 4.87 Å, +5.6. With each relaxed and with the full k-points, this state lies 27 meV per V below parallel spins. The list leaves out further states, from +5.2 up.", "Band gap (PBEsol): 0.66 eV, indirect. The least direct gap is 0.67 eV. That is in the zone of the magnetic cell, which is twice as large as the crystal's primitive cell and folds its bands."]}, "run_times": {"this_calculation": ["PBEsol single point, 18 runs: from 4 s (16 atoms, 64 k-points, light settings) to 67 s (32 atoms, 32 k-points, spin-polarised, light settings) on 4 vCPUs (AMD EPYC), summing to 7.9 min.", "PBEsol single point, 2 runs (spin-polarised, light settings): 16 s (16 atoms, 64 k-points) and 41 s (32 atoms, 32 k-points) on 16 vCPUs (AMD EPYC).", "PBEsol relaxation, 5 runs (spin-polarised): from 14 s (16 atoms, 216 k-points, 2 steps) to 57 s (32 atoms, 48 k-points, 7 steps) on 16 vCPUs, summing to 3.4 min.", "PBEsol single point with band energies, 2 runs (32 atoms, 108 k-points, spin-polarised): 71 s (bands at 79 k-points) and 83 s (bands at 126 k-points) on 16 vCPUs (Intel Xeon).", "Together these used 2.4 vCPU-hours."]}}